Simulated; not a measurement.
{"formula": "Yb3SbBr3", "space_group": "Pm-3m", "property": "orbital make-up of the electronic states", "method": {"name": "r²SCAN+rVV10, with Löwdin's projections of the states", "program": "our DFT code", "known_error": "In our tests on 61 crystals, our DFT code and VASP agreed within 0.05 eV on a centre and 1 point on a share nine times in ten, but another choice of orbitals often changes a share by 10 to 60% of itself, and typically moves a centre by 0.1 eV, or by 0.3 for an early metal's d and 0.7 for a metal's p."}, "notes": ["Our DFT code projects the states on free atoms' orbitals, made orthogonal by Löwdin's method, and our own script averages over energy, so counts and shares are approximate.", "A shell's centre is the mean energy of the middle 80% of its filled states, over all its element's atoms, and its marks are the means around their 10% and 90% points. Its count includes its share of the bonds, so a formally empty shell has one too.", "Energies are from the Fermi level, and states are counted down to −12 eV, or −17 for Yb 5d, Sb 5s, Sb 5p and Br 4p. A shell may have gaps between its marks, so its centre is a mean and needn't be a level. Weight in a distant band can pull a mark far out, and the centre too.", "Densities of states are of both spins, and are converged to about 5%, except beside narrow peaks and in dips. Those at the Fermi level are averaged over about 0.1 eV, so beside a steep edge they take in its tail.", "Most metals' empty p shells aren't projected on, so their neighbours' counts and shares take in part of that weight.", "The d shell of Yb is wide enough to take in part of the neighbours' states, so its weight in the filled states and at the Fermi level can be too high.", "These states are calculated without spin–orbit coupling, which would split Br 4p, Sb 5p and Yb 4f.", "The remaining notes are on the crystal's structure and ground state.", "r²SCAN binds trivalent Yb too weakly, by about 0.6 eV for each Yb atom beyond its usual error, and divalent YbCl₂ by 0.4, in our tests against measurement."], "caution": "Some of these results are doubtful; see the notes after them.", "values": {"filled_shells": {"Yb 5d": {"electrons_per_atom": 1.3, "centre_eV": -4.64, "lower_mark_eV": null, "upper_mark_eV": -1.4}, "Yb 4f": {"electrons_per_atom": 13.9, "centre_eV": -0.27, "lower_mark_eV": -0.3, "upper_mark_eV": -0.2}, "Sb 5s": {"electrons_per_atom": 1.3, "centre_eV": -9.9, "lower_mark_eV": -10.1, "upper_mark_eV": -8.8}, "Sb 5p": {"electrons_per_atom": 3.9, "centre_eV": -2.83, "lower_mark_eV": -3.8, "upper_mark_eV": -2.2}, "Br 4p": {"electrons_per_atom": 5.3, "centre_eV": -5.69, "lower_mark_eV": -6.5, "upper_mark_eV": -4.7}}, "states_at_the_fermi_level_per_eV_per_atom": 0.089, "mean_states_per_eV_per_atom_in_ranges_from_the_fermi_level": {"−1.5 to 0 eV": 4.0, "−0.3 to 0 eV": 15.17, "0 to 0.3 eV": null, "0 to 1.5 eV": 0.22}, "shares_at_the_fermi_level_percent": {"Yb 4f": 90, "Yb 5d": 7, "Sb 5p": 2, "Br 4p": 1}, "states_at_the_fermi_level_per_eV_per_atom_of_its_element": {"Yb 5d": 0.014, "Yb 4f": 0.19, "Sb 5s": 0.0, "Sb 5p": 0.012, "Br 4p": 0.002}}, "structure": {"cell": {"a": 5.984}, "sites": [["Yb", "3c", 0, 0.5, 0.5], ["Sb", "1b", 0.5, 0.5, 0.5], ["Br", "3d", 0.5, 0, 0]], "relaxed_in": "r²SCAN+rVV10", "starting_structure": "a calculated one from the Open Quantum Materials Database"}, "ground_state": {"method": "r²SCAN+rVV10", "program": "our DFT code", "energy_above_hull_meV_per_atom": 17, "magnetic_order": "none"}, "notes_on_the_results": {"notes": ["Part of Yb 5d lies far down, among the s bands, which pull its lower mark down to −8.6 eV, so that isn't given as a value.", "No value is given for the mean density of states from 0 to 0.3 eV, since the k-mesh may be too coarse for it.", "Averaged over about 0.1 eV, the curve that gives the ranges' means has 0.267 at its own Fermi level, so the figures at the Fermi level depend much on how the states are smeared and sampled.", "Within 1.5 eV of the Fermi level the density of states, per eV and atom and averaged over about 0.1 eV, is highest (28.41) at −0.25 eV. It stays above half of that from −0.38 to −0.18 eV. Unaveraged, it is under 0.002, as in a gap or a very light band, from about −1.82 to −0.37 eV.", "The remaining notes are on the crystal's structure and ground state.", "r²SCAN puts ytterbium's filled 4f states too high, which often closes a gap. In that functional the crystal's electrons nearly fill whole bands, so the real one may well be a semiconductor."]}, "run_times": {"this_property": ["Our DFT code, r²SCAN+rVV10 single point with density of states (7 atoms, 6×6×6 k-mesh, 11×11×11 k-mesh for the density of states): 36 s on 4 vCPUs (Intel Xeon)."]}}